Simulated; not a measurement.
{"formula": "C13H18BrNO", "space_group": "P2_1", "property": "band gap", "method": {"name": "HSE06, without phonons or spin–orbit coupling, but for the values that name the coupling", "program": "dft", "known_error": "In our tests on crystals of molecules or rare-gas atoms, HSE06's gap was 2 to 4.6 eV narrower than our G₀W₀'s and 3.8 narrower than one measured band gap, though 0.3 above one edge of absorption."}, "notes": ["Coordinates of k are in the reciprocal axes of the conventional cell."], "values": {"band_gap_eV": 5.06, "gap_type": "indirect", "valence_top_at": "zone-boundary point k = (0.5, 0, 0)", "conduction_bottom_at": "zone-boundary point k = (0, 0, 0.5)", "least_direct_gap_eV": 5.1, "least_direct_gap_at": "zone-boundary point k = (0, 0, 0.5)", "band_gap_with_spin_orbit_eV": 5.06}, "structure": {"cell": {"a": 8.826, "b": 7.134, "c": 9.756, "beta": 97.54}, "sites": [["C", "2a", 0.0221, 0, 0.3596], ["C", "2a", 0.0671, 0.1653, 0.2721], ["C", "2a", 0.0685, 0.7568, 0.8121], ["C", "2a", 0.0889, 0.3677, 0.7242], ["C", "2a", 0.0909, 0.7306, 0.9548], ["C", "2a", 0.1734, 0.8657, 0.7519], ["C", "2a", 0.2164, 0.4521, 0.2697], ["C", "2a", 0.2139, 0.8118, 0.037], ["C", "2a", 0.2967, 0.949, 0.8327], ["C", "2a", 0.301, 0.2241, 0.4315], ["C", "2a", 0.3153, 0.9206, 0.9747], ["C", "2a", 0.3385, 0.5509, 0.3689], ["C", "2a", 0.4084, 0.3923, 0.465], ["H", "2a", 0.0107, 0.6444, 1.0023], ["H", "2a", 0.0499, 0.3294, 0.8221], ["H", "2a", 0.0749, 0.4611, 0.4729], ["H", "2a", 0.0994, 0.2404, 0.6645], ["H", "2a", 0.128, 0.9215, 0.3939], ["H", "2a", 0.137, 0.1031, 0.1978], ["H", "2a", 0.1216, 0.5429, 0.2292], ["H", "2a", 0.1573, 0.8869, 0.6409], ["H", "2a", 0.2009, 0.4339, 0.7477], ["H", "2a", 0.2315, 0.7903, 0.1477], ["H", "2a", 0.2655, 0.3909, 0.1813], ["H", "2a", 0.2747, 0.1501, 0.5235], ["H", "2a", 0.285, 0.6554, 0.4285], ["H", "2a", 0.3517, 0.123, 0.3654], ["H", "2a", 0.3772, 0.0351, 0.7862], ["H", "2a", 0.4145, 0.433, 0.5735], ["H", "2a", 0.4223, 0.6224, 0.3147], ["H", "2a", 0.5241, 0.3569, 0.4458], ["O", "2a", 0.0399, 0.5698, 0.5241], ["N", "2a", 0.1608, 0.3043, 0.3557], ["Br", "2a", 0.4862, 0.0264, 0.0864]], "relaxed_in": "r²SCAN+rVV10", "starting_structure": "a measured one from the Crystallography Open Database"}, "ground_state": {"method": "r²SCAN+rVV10", "program": "dft", "energy_above_hull_meV_per_atom": 182, "band_gap_eV": 4.07, "magnetic_order": "none"}, "notes_on_the_results": {"notes": ["Spin–orbit coupling doesn't change the gap in r²SCAN on this structure, and so is taken not to change HSE06's.", "The remaining notes are on the crystal's structure and ground state.", "Its volume ends 8% smaller than in the measured structure from which it began. The calculation leaves out thermal and zero-point expansion."]}, "run_times": {"this_property": ["HSE06 single point with band energies (68 atoms, 12 k-points, bands at 7 k-points): 1.8 min on 16 vCPUs (Intel Xeon).", "r²SCAN single point, 2 runs (68 atoms): 17 s (18 k-points) and 39 s (72 k-points) on 16 vCPUs (Intel Xeon).", "r²SCAN single point with band energies, 2 runs (68 atoms, 18 k-points): 18 s (bands at 38 k-points) and 32 s (bands at 69 k-points) on 16 vCPUs (AMD EPYC).", "r²SCAN+SOC single point with band energies (68 atoms, 18 k-points, with a search for the band edges over many further k-points): 1.7 min on 16 vCPUs (AMD EPYC).", "Together these used 84 vCPU-minutes.", "Of these, the runs added for a study of the band edges with spin–orbit coupling (methods run: r²SCAN, r²SCAN+SOC) used 55 vCPU-minutes.", "A calculation may also rest on runs that weren't added for it."]}}